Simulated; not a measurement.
{"formula": "Sb2TeSe2", "space_group": "R3m", "property": "point defect", "of": {"defect": "N on Se's site", "site": ["Se", "3a", 0, 0, 0.8258]}, "method": {"name": "HSE06 supercell at one k-point, with the atoms held where r²SCAN+rVV10 left them after a search in PBEsol, and corrected for its size", "program": "VASP 6.6.1, with our DFT code for the band gap and the permittivities, and pydefect 0.10.1 for the correction", "known_error": "Only two deep acceptors' levels were checked, which were 0.06 and 0.13 eV deeper than measured."}, "notes": ["Only the nearest neighbours are listed, so longer bonds may be left out.", "A shallow level's depth isn't the hybrid's own, since the model takes its mass and permittivity from the study in r²SCAN.", "The remaining notes are on the crystal's structure and ground state.", "The ground state's two gaps alone don't show whether spin–orbit coupling has inverted the bands.", "Without spin–orbit coupling, a narrow gap in r²SCAN+rVV10 of a compound of Sb, Te, Hg or Tl can be too wide as well as too narrow.", "With spin–orbit coupling a gap in r²SCAN+rVV10 is usually too narrow, unless the bands are inverted, so it needn't be nearer the real one than the gap without."], "caution": "Some of these results are doubtful; see the notes after them.", "structure": {"cell": {"a": 4.116, "c": 29.679}, "sites": [["Sb", "3a", 0, 0, 0], ["Sb", "3a", 0, 0, 0.2097], ["Te", "3a", 0, 0, 0.3928], ["Se", "3a", 0, 0, 0.6041], ["Se", "3a", 0, 0, 0.8258]], "relaxed_in": "r²SCAN+rVV10", "starting_structure": "a calculated one from the Materials Project"}, "values": {"host_band_gap_eV": 0.64, "stable_charges": [0, -1], "transition_levels": [{"charges": "0/-1", "above_valence_band_eV": 0.0, "below_conduction_band_eV": 0.64, "kind": "shallow acceptor"}]}, "ground_state": {"method": "r²SCAN+rVV10", "program": "our DFT code", "energy_above_hull_meV_per_atom": 9, "magnetic_order": "none"}, "notes_on_the_results": {"notes": ["Charges from +1 to −1 were calculated, in a supercell of 50 atoms whose images lie 10.9 Å apart. There, at one mean-value k-point, away from Γ, VASP relaxed nine defect structures with PBEsol, and then, with r²SCAN+rVV10, the best at each charge that the defect held. A relaxation stops, often at its first step in the second functional, once it is predicted to gain under 4 meV more in the first or 8 meV in the second, and that gain is counted. One that runs out of steps may have up to 50 meV left. The size correction (after Kumagai and Oba) uses a static permittivity of 21 to 189 by axis. Of two sites it is on the one that is lowest at a charge of −1, by 0.32 eV in PBEsol. Its other charges were started only there, and on another site its levels may differ.", "VASP then ran HSE06 on two of the defect's structures and on the perfect cell, with the atoms held. Those are the states that were stable in r²SCAN or might become so, and the hybrid hasn't tested any other charge. The valence-band top is the perfect cell's highest level, moved by r²SCAN's step from its k-point to the true top, and the gap of 0.6 eV is HSE06's by our DFT code. These values leave out spin–orbit coupling, which narrows the ground state's gap by 0.33 eV.", "As the Fermi level rises through the gap, the defect's charge goes from 0 to −1. (0/−1) is shallow: no deeper state of its hole was found, and a hydrogen-like model with a calculated band mass of 0.82 free-electron masses binds it by under 0.01 eV. No positive state was found to be stable in the gap.", "Counting from the valence-band top, the study from r²SCAN+rVV10's energies, in the same gap, has (0/−1) shallow, under 0.01 eV from the valence-band top by a hydrogen-like model.", "At a charge of −1, it has 3 Sb at 2.14 Å, where Se had 3 Sb at 2.81 Å, and lies 0.8 Å off the site.", "In HSE06 some of the charge is in a band at a charge of 0, so that state is left out.", "These further numbers aren't settled. A state at a charge of 0 isn't counted, since some of the charge is in a band. If it is counted, then by HSE06's own states, at 0 and −1, (0/−1) lies 0.07 eV inside the valence band. The energy of so spread a hole depends on the cell. At its one k-point, the perfect crystal's highest filled level lies 0.11 eV below the valence-band top, and the hole gains up to 0.09 eV by exchange with itself.", "The remaining notes are on the crystal's structure and ground state.", "Learned potentials relaxed some other structures of this formula and put them higher, and DFT didn't calculate them, so one may still be lower."]}, "run_times": {"this_property": ["Our DFT code, r²SCAN single point, 2 runs (5 atoms): 7 s (100 k-points) and 10 s (338 k-points) on 4 vCPUs (AMD EPYC).", "Our DFT code, r²SCAN single point with band energies, 4 runs (5 atoms): from 7 s (144 k-points, bands at 4 k-points) to 17 s (200 k-points, bands at 104 k-points) on 4 vCPUs (AMD EPYC), summing to 45 s.", "Our DFT code, HSE06 single point with band energies (5 atoms, 121 k-points, bands at 8 k-points): 1.9 min on 16 vCPUs (AMD EPYC).", "Our DFT code, r²SCAN DFPT Γ-point phonons, permittivity and Born charges with their ground state (5 atoms, 338 k-points, 3,267-point k-mesh for the density and further k-points of its own for the field's response): 74 s on 16 vCPUs (AMD EPYC).", "pydefect, finite-size charge corrections, 9 runs: 3 to 5 s each on 4 vCPUs, summing to 37 s.", "Its runs, timed or not, include those on the perfect crystal, and the semilocal search for the defect's structures."]}}